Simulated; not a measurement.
{"formula": "LiSi2N3", "space_group": "Cmc2_1", "property": "point defect", "of": {"defect": "interstitial N"}, "method": {"name": "r²SCAN supercell at one k-point, searched from several starting structures in PBEsol, corrected for its size, and set against HSE06's band edges", "program": "VASP 6.6.1, with our DFT code for the band edges and the permittivity, and pydefect 0.10.1 for the correction"}, "notes": ["Charges from +3 to −3 were calculated, in a supercell of 96 atoms whose images lie 10.6 Å apart. There, at one mean-value k-point, away from Γ, VASP relaxed 25 defect structures with PBEsol, and then, with r²SCAN, the best at each charge that the defect held. A relaxation stops, often at its first step in the second functional, once it is predicted to gain under 4 meV more in the first or 8 meV in the second, and that gain is counted. One that runs out of steps may have up to 50 meV left. The size correction (after Kumagai and Oba) uses a static permittivity of 7.7 to 9.5 by axis.", "The remaining notes are on the crystal's structure and ground state.", "The gap in r²SCAN is typically 20 to 30% too narrow, by our tests."], "caution": "Some of these results are doubtful; see the notes after them.", "structure": {"cell": {"a": 9.206, "b": 5.286, "c": 4.778}, "sites": [["Li", "4a", 0, 0.159, 0], ["Si", "8b", 0.1658, 0.3366, 0.4875], ["N", "4a", 0, 0.2255, 0.5666], ["N", "8b", 0.1981, 0.3606, 0.126]], "relaxed_in": "r²SCAN", "starting_structure": "a calculated one from the Materials Project"}, "values": {"host_band_gap_eV": 6.51, "stable_charges": [2, 1, 0, -1, -2, -3], "transition_levels": [{"charges": "+2/+1", "above_valence_band_eV": 0.92, "below_conduction_band_eV": 5.59}, {"charges": "+1/0", "above_valence_band_eV": 2.68, "below_conduction_band_eV": 3.83}, {"charges": "0/-1", "above_valence_band_eV": 2.85, "below_conduction_band_eV": 3.65}, {"charges": "-1/-2", "above_valence_band_eV": 3.96, "below_conduction_band_eV": 2.55}, {"charges": "-2/-3", "above_valence_band_eV": 4.28, "below_conduction_band_eV": 2.23}], "formation_energy_with_fermi_level_at_valence_band_top_eV": {"+3": 3.27, "+2": 2.54, "+1": 3.46, "0": 6.14, "-1": 8.99, "-2": 12.95, "-3": 17.23}, "formation_energy_with_fermi_level_in_mid_gap_eV": 5.74, "growth_for_these_energies": {"favours_the_defect": "most", "chemical_potentials_from_elements_at_0_K_eV": {"N": -1.03}, "in_equilibrium_with": ["N₂ gas at 1000 K and 1 bar"]}, "opposite_growth": {"chemical_potentials_from_elements_at_0_K_eV": {"N": -2.51}, "in_equilibrium_with": ["elemental Si", "solid LiSi from the Materials Project"], "adds_to_formation_energy_eV": 1.48}, "unpaired_electrons": {"+2": 1, "+1": 2, "0": 1, "-1": 0, "-2": 1, "-3": 0}, "capture_of_a_carrier": {"charge_before": 0, "captures": "electron", "zero_phonon_line_eV": 3.65, "relaxation_energy_eV": 1.1, "mean_phonon_energy_meV": 94, "huang_rhys_factor": 11.6, "classical_barrier_to_nonradiative_capture_eV": 1.49, "emission_peak_if_radiative_eV": 2.56, "emission_width_at_300_K_eV": 0.78}}, "ground_state": {"method": "r²SCAN", "program": "our DFT code", "energy_above_hull_meV_per_atom": 0, "magnetic_order": "none"}, "notes_on_the_results": {"notes": ["Aligned by the mean electrostatic potential, HSE06's valence-band top lies 0.67 eV below r²SCAN's, and its conduction-band bottom 0.09 eV above r²SCAN's, whose gap is 5.75 eV with the supercell's settings. Unless it is said below, a deep level stays put while those edges move, so its depth changes by that edge's shift.", "At a charge of −3, it has 4 Si at 1.89 to 1.95 Å and 1 Li at 1.92 Å, and one N atom has moved 0.9 Å away from it. At a charge of −2, with one unpaired electron and 83% of the atoms' spin on two N, it has 2 Si at 1.80 Å, 1 Li at 1.93 Å and 1 N at 2.13 Å, and one N atom has moved 0.9 Å away from it. At a charge of −1, it has 1 N at 1.54 Å and 1 Li at 1.86 Å. At a charge of 0, with one unpaired electron and 63% of the atoms' spin on one N, it has 1 N at 1.42 Å. At a charge of +1, with two unpaired electrons and 69% of the atoms' spin on one N, it has 1 N at 1.30 Å.", "From its element at 0 K, whatever else that would form, it costs 1.03 eV less.", "At a charge of 0 the defect can capture an electron from the conduction-band bottom, which frees 3.65 eV. The atoms then move, by 1.2 amu^½ Å in mass-weighted distance, and give 1.10 eV to phonons, so the emission peaks at 2.56 eV. Of that relaxation, 0.27 eV is the correction for the cell's size, mostly for the ions' polarisation beyond it. The motion and its forces are only those within the cell. By the forces that set off that motion, the phonons' mean energy is 94 meV, and so the Huang–Rhys factor is 12. That makes the band 0.76 eV wide at half its height in the cold, and 0.78 eV at 300 K. The two states' parabolas cross 1.5 eV up, which is the classical barrier to capture without light. Any error in HSE06's gap passes into these energies. Stiff modes rule the phonons' mean energy, so the Huang–Rhys factor is a lower bound. The electron is taken from its band's edge, though by this method it first traps itself in this crystal, by 0.60 eV, which would lower the zero-phonon line by as much. In our tests in GaN, this method's emission peaks were 0.15 to 0.9 eV too low.", "N₂ is taken as no richer than at 1000 K and 1 bar, and all else is at 0 K. With the Fermi level less than 0.76 eV below the conduction-band bottom its energy is below zero, so it would form until it had pushed the Fermi level back.", "The size correction reaches 2.3 eV, so the energy at a charge of +3 and −3 is less sure. The charge 0 is stable by only 0.09 eV, which is within this method's error, so it may not be stable at all. Its structure at a charge of +2 isn't described here, and may differ by bonds that are broken or made. Each charge's spin was chosen at a k-point that splits degenerate levels, and in PBEsol unless another came close there, so a higher one may be the true one. Only its likeliest places were calculated, so a lower one may have been missed. Only the nearest neighbours are listed, so longer bonds may be left out. HSE06 often makes so wide a gap too narrow, by a few tenths of an eV or, in the widest, by over 2 eV, so levels may lie further from one edge or both than is given, and one just inside the true gap may be missed. The edges' error also passes into the formation energies of charged states, and of those with a shallow or localised carrier."], "on_the_method": {"known_error": "This sort of defect wasn't checked systematically, but donors' levels deeper than 0.1 eV were 0.4 eV from measured ones on average, and anion vacancies' 0.6 eV; formation energies were 0.5 eV off for Schottky and Frenkel pairs, nearly all in halides, and a like calculation of neutral oxygen vacancies was 0.8 eV off."}}, "run_times": {"this_property": ["Our DFT code, r²SCAN single point (12 atoms, 96 k-points): 4 s on 4 vCPUs (Intel Xeon 6975P-C).", "Our DFT code, HSE06 single point with band energies (12 atoms, 48 k-points, bands at 6 k-points): 32 s on 16 vCPUs (AMD EPYC).", "Our DFT code, r²SCAN single point with band energies (12 atoms, 216 k-points, bands at 4 k-points): 13 s on 4 vCPUs (Intel Xeon).", "Our DFT code, r²SCAN DFPT Γ-point phonons, permittivity and Born charges with their ground state (12 atoms, 96 k-points, further k-points of its own for the field's response): 46 s on 4 vCPUs (Intel Xeon 6975P-C).", "pydefect, finite-size charge corrections, 31 runs: 2 to 3 s each on 4 vCPUs, summing to 68 s.", "Its runs, timed or not, include those on the perfect crystal, and any on an element, but not those behind its hull of competing phases."]}}